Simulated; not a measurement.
{"formula": "CaAu2ZnAl", "space_group": "I-4m2", "property": "plasma frequency and Fermi velocity", "method": {"name": "r²SCAN", "program": "The DFT code and BoltzTraP2 26.3.1", "known_error": "In our tests on 28 metals, its plasma frequencies missed the measured ones by 13% in the median and were mostly too high, most of all in the magnets Fe and FeSn, at 1.7 and 2.6 times the measured."}, "notes": ["BoltzTraP2 interpolated the bands from 525 irreducible k-points. The sums over the Fermi surface are at 300 K, without spin–orbit coupling. The plasma frequency is Drude's, unscreened. All electrons are taken to have one mean free path λ, which isn't calculated. Correlations that make electrons heavier are left out."], "values": {"plasma_frequency_eV": 6.31, "rms_fermi_velocity_1e5_m_per_s": 8.28, "resistivity_times_mean_free_path_1e-16_ohm_m2": 10.7, "lowest_plasma_frequency_eV": 5.39, "highest_plasma_frequency_eV": 6.72, "resistivity_times_mean_free_path_along_best_axis_1e-16_ohm_m2": 9.24, "resistivity_times_mean_free_path_along_worst_axis_1e-16_ohm_m2": 15.7}, "structure": {"cell": {"a": 4.131, "c": 11.777}, "sites": [["Ca", "2a", 0, 0, 0], ["Au", "4e", 0, 0, 0.3829], ["Zn", "2c", 0, 0.5, 0.25], ["Al", "2d", 0, 0.5, 0.75]], "relaxed_in": "r²SCAN", "starting_structure": "a calculated one from the Alexandria database"}, "ground_state": {"method": "r²SCAN", "program": "dft", "energy_above_hull_meV_per_atom": 13, "magnetic_order": "none"}, "notes_on_the_results": {"notes": ["The plasma frequency is 6.72 eV in the ab plane and 5.39 along c, with a root mean square of 6.31. On their own k-mesh, these sums have 0.45 states per eV and atom at the Fermi level.", "The resistivity times λ is 9.24 × 10⁻¹⁶ Ω m² in the ab plane and 15.7 along c, with a harmonic mean of 10.7."]}, "run_times": {"this_property": ["r²SCAN single point with band energies, 4 runs (5 atoms, 512 k-points): from 13 s (bands at 87 k-points) to 47 s (bands at 320 k-points) on 4 vCPUs (AMD EPYC), summing to 1.8 min.", "r²SCAN single point with band energies (5 atoms, 512 k-points, bands at 525 k-points): 12 s on 16 vCPUs (AMD EPYC).", "BoltzTraP2, band interpolation and Boltzmann transport, 3 runs (5 atoms, 5 bands): from 10 s (525 irreducible k-points) to 13 s (87 irreducible k-points) on 4 vCPUs (AMD EPYC), summing to 35 s.", "Together these used 13 vCPU-minutes."]}}